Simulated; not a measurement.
{"formula": "TiNb2Mn3", "space_group": "P4/mmm", "property": "magnetic moments under pressure", "method": {"name": "r²SCAN, from cells of slightly less and more volume with the shape and atoms relaxed, at 0 K", "program": "dft", "known_error": "In our tests of r²SCAN on three strongly magnetic metals, the net moment's fall with pressure was within 12% of the measured one in two of them, but three times too small in YFe₂, and in 29 crystals whose d ln m/d ln V was 1 or more, another meta-GGA found no magnetic order in half, and typically differed by a factor of two in the rest."}, "caution": "The crystal's structure or ground state is in some doubt; see the notes after the results.", "structure": {"cell": {"a": 3.03, "c": 9.053}, "sites": [["Ti", "1a", 0, 0, 0], ["Nb", "2g", 0, 0, 0.3296], ["Mn", "1d", 0.5, 0.5, 0.5], ["Mn", "2h", 0.5, 0.5, 0.1656]], "relaxed_in": "r²SCAN", "starting_structure": "a calculated one from the Alexandria database"}, "values": {"log_moment_slope_with_log_volume": 9.41, "hydrostatic_bulk_modulus_GPa": 204}, "ground_state": {"method": "r²SCAN", "program": "dft", "energy_above_hull_meV_per_atom": 54, "magnetic_order": "ferrimagnetic"}, "notes_on_the_results": {"notes": ["With 2% less and more volume (steps of 0.02 in ln V), and the shape and atoms relaxed, in the same magnetic order, the pressure changes by +4.28 and −3.89 GPa, which is a bulk modulus of 204 GPa. Each 1% of volume changes a by 0.33% and c by 0.35%.", "The integral of the spin density's size, which is 0.41 μB per atom, changes by −17.80% when squeezed and by +19.86% when stretched, so d ln m/d ln V is 9.41. The net moment changes by −0.049 and +0.044 μB per formula unit.", "The remaining notes are on the crystal's structure and ground state.", "DFT often gives a metal weak moments that the real one lacks, so this one's may not be real."]}, "run_times": {"this_property": ["r²SCAN relaxation in a fixed cell, 5 runs (6 atoms, 1,024 k-points, spin-polarised): from 12 s (1 step) to 19 s (2 steps) on 16 vCPUs (AMD EPYC), summing to 82 s."]}}